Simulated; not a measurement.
{"formula": "Bi6Ti3TeO18", "space_group": "P1", "property": "point defect", "of": {"defect": "N on O's site", "site": ["O", "1a", 0.3895, 0.3635, 0.4119]}, "method": {"name": "DD-RSH-CAM supercell at one k-point, with the atoms held where r²SCAN left them after a search in PBEsol, and corrected for its size", "program": "VASP 6.6.1, with our DFT code for the band gap and the permittivities, and pydefect 0.10.1 for the correction", "known_error": "Four deep acceptors' levels were 0.4 to 1.2 eV deeper than measured."}, "notes": ["Each charge's spin was chosen at a k-point that splits degenerate levels, and in PBEsol unless another came close there, so a higher one may be the true one. Only the nearest neighbours are listed, so longer bonds may be left out."], "caution": "Some of these results are doubtful; see the notes after them.", "values": {"host_band_gap_eV": 4.41, "stable_charges": [1, 0, -1], "transition_levels": [{"charges": "+1/0", "above_valence_band_eV": 1.89, "below_conduction_band_eV": 2.51}, {"charges": "0/-1", "above_valence_band_eV": 2.15, "below_conduction_band_eV": 2.25}]}, "structure": {"cell": {"a": 5.355, "b": 5.39, "c": 13.001, "alpha": 90.06, "beta": 101.88, "gamma": 90.17}, "sites": [["Bi", "1a", 0, 0, 0], ["Bi", "1a", 0.069, 0.4882, 0.2043], ["Bi", "1a", 0.2771, 0.4822, 0.6084], ["Bi", "1a", 0.4698, 0.5054, 0.0008], ["Bi", "1a", 0.6044, -0.0001, 0.2019], ["Bi", "1a", 0.7654, 0.0079, 0.6141], ["Ti", "1a", 0.1909, 0.0474, 0.4177], ["Ti", "1a", 0.3586, 0.0377, 0.7761], ["Ti", "1a", 0.8703, 0.5439, 0.7802], ["Te", "1a", 0.6909, 0.5577, 0.4242], ["O", "1a", 0.0495, 0.0741, 0.2794], ["O", "1a", 0.0679, 0.281, 0.7287], ["O", "1a", 0.1135, 0.7778, 0.7322], ["O", "1a", 0.2752, 0.2644, 0.098], ["O", "1a", 0.287, 0.7645, 0.0971], ["O", "1a", 0.3372, 0.0809, 0.5824], ["O", "1a", 0.3895, 0.3635, 0.4119], ["O", "1a", 0.3886, 0.0427, 0.9122], ["O", "1a", 0.4837, 0.8557, 0.4077], ["O", "1a", 0.5686, 0.3401, 0.7514], ["O", "1a", 0.6441, 0.84, 0.7543], ["O", "1a", 0.6802, 0.5479, 0.2782], ["O", "1a", 0.6973, 0.5858, 0.5755], ["O", "1a", 0.7744, 0.2676, 0.0978], ["O", "1a", 0.7858, 0.7655, 0.0991], ["O", "1a", 0.9228, 0.287, 0.4628], ["O", "1a", 0.9734, 0.5407, 0.9157], ["O", "1a", 0.9861, 0.7785, 0.452]], "relaxed_in": "r²SCAN", "starting_structure": "a guess, made by putting other elements into another crystal's structure, and relaxing or resizing it with learned potentials"}, "ground_state": {"method": "r²SCAN", "program": "our DFT code", "energy_above_hull_meV_per_atom": 0, "magnetic_order": "none"}, "notes_on_the_results": {"notes": ["Charges from +1 to −1 were calculated, in a supercell of 112 atoms whose images lie 10.8 Å apart. There, at one mean-value k-point, away from Γ, VASP relaxed twelve defect structures with PBEsol, and then, with r²SCAN, the best at each charge that the defect held. A relaxation stops, often at its first step in the second functional, once it is predicted to gain under 4 meV more in the first or 8 meV in the second, and that gain is counted. One that runs out of steps may have up to 50 meV left. The size correction (after Kumagai and Oba) uses a static permittivity of 50 to 73 by axis. Of three sites it is on the one that is lowest at a charge of −1, by 0.07 and 0.31 eV in PBEsol. Its other charges were started only there, and on another site its levels may differ. Of the 18 sites that O has, only three were calculated.", "VASP then ran DD-RSH-CAM on three of the defect's structures and on the perfect cell, with the atoms held. Those are the states that were stable in r²SCAN or might become so, and the hybrid hasn't tested any other charge. The valence-band top is the perfect cell's highest level, moved by r²SCAN's step from its k-point to the true top, and the gap of 4.4 eV is DD-RSH-CAM's by our DFT code. These values leave out spin–orbit coupling, which narrows the ground state's gap by 0.03 eV. DD-RSH-CAM's share of exact exchange falls from 100% at short range to 17% at long range, which is the inverse of the crystal's electronic permittivity, and is half way between at 0.3 Å. Where a band edge is made of d levels whose shell isn't full, DD-RSH-CAM's gap can be far too wide: by 1 to 3 eV in the monoxides from MnO to NiO (Liu et al., 2020, J. Phys.: Condens. Matter 32, 015502). In our tests it is 0.7 eV too wide in TiO₂, whose shell is empty, and in LiCoO₂, whose cobalt has no moment, it is 6.5 eV where HSE06 gives 4.2.", "As the Fermi level rises through the gap, the defect's charge goes from +1 to 0, then −1. (+1/0) lies 1.89 eV above the valence-band top and 2.51 eV below the conduction-band bottom. (0/−1) lies 2.15 eV above the valence-band top and 2.25 eV below the conduction-band bottom.", "Counting from the valence-band top, the study from r²SCAN's energies, in HSE06's gap of 3.7 eV, has (+1/0) at 1.16 eV; (0/−1) at 1.47 eV. That puts (+1/0) 2.59 eV and (0/−1) 2.28 eV below HSE06's conduction-band bottom.", "At a charge of −1, it has 1 Ti at 1.90 Å and 1 Te at 1.92 Å, where O had 1 Te at 1.90 Å and 1 Ti at 2.02 Å. At a charge of 0, with one unpaired electron and 69% of the atoms' spin on one N, it has 1 Te at 1.99 Å, 1 Ti at 2.08 Å and 1 Bi at 2.47 Å, where O had 1 Te at 1.90 Å and 1 Ti at 2.02 Å. At a charge of +1, with two unpaired electrons and 74% of the atoms' spin on one N, it has 1 Te at 2.05 Å and 1 Ti at 2.17 Å, where O had 1 Te at 1.90 Å and 1 Ti at 2.02 Å.", "At a charge of +1, DD-RSH-CAM leaves a force of 0.8 eV/Å, net of any in the perfect cell, on an atom, so that state might gain up to some tenths of an eV by relaxing.", "The remaining notes are on the crystal's structure and ground state.", "Without spin–orbit coupling, a wide gap in r²SCAN of an oxide of Bi is typically within about 10% of the measured edge of absorption."]}, "run_times": {"this_property": ["Our DFT code, r²SCAN DFPT permittivity and Born charges with their ground state (28 atoms, 40 k-points, further k-points of its own for the field's response): 35 s on 16 vCPUs (AMD EPYC).", "Our DFT code, RPA@r²SCAN dielectric matrix at one q-point with its ground state (28 atoms, 2 k-points, 1,532 empty bands, 150 eV screening cutoff): 99 s on 16 vCPUs (Intel Xeon).", "Our DFT code, DD-RSH-CAM single point (28 atoms, 30 k-points): 5.5 min on 16 vCPUs (AMD EPYC).", "Our DFT code, DD-RSH-CAM's screened stand-in single point with band energies (28 atoms, 30 k-points, bands at 5 k-points): 9.8 min on 16 vCPUs (AMD EPYC).", "Our DFT code, r²SCAN single point (28 atoms, 30 k-points): 14 s on 16 vCPUs (AMD EPYC).", "Our DFT code, HSE06 single point with band energies (28 atoms, 30 k-points, bands at 5 k-points): 8.2 min on 16 vCPUs (AMD EPYC).", "Our DFT code, r²SCAN single point with band energies (28 atoms, 60 k-points, bands at 4 k-points): 24 s on 16 vCPUs (AMD EPYC).", "Our DFT code, r²SCAN DFPT Γ-point phonons, permittivity and Born charges with their ground state (28 atoms, 40 k-points, further k-points of its own for the field's response): 3.9 min on 16 vCPUs (AMD EPYC).", "Our DFT code, r²SCAN DFPT Γ-point phonons with their ground state (28 atoms, 168 k-points): 23 min on 16 vCPUs (AMD EPYC).", "pydefect, finite-size charge corrections, 13 runs: 2 to 3 s each on 4 vCPUs, summing to 36 s.", "Its runs, timed or not, include those on the perfect crystal, and the semilocal search for the defect's structures."]}}